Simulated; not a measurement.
{"formula": "KNiPaS3", "space_group": "Cmcm", "property": "relaxed structure and formation energy", "method": {"name": "r²SCAN", "program": "dft", "known_error": "On compounds of Pa to Cm in our tests, with or without rVV10, it missed over 50 measured formation enthalpies by 0.07 to 0.08 eV per atom and 147 volumes by 2.2% on average. Its competing phases and elements may have used any of our builds. Put on one zero, their energies agreed within 0.13 meV per atom in nine of ten, but about one magnetic run in fifty ended in another state."}, "notes": ["A learned potential took the relaxation's first steps, and DFT finished it. No distortion of lower symmetry was looked for, except any that an order of spins or orbitals brings, so the crystal may be unstable against one.", "The values with spin–orbit coupling rest on a further run, with no atom moved. All the others leave it out. With Pa to Cm we haven't tested the coupling's effect on the formation energy against measurement, and it can differ much between functionals and between programs.", "The hull is built from a list of measured and predicted phases of these elements, in the same method. Most of those were relaxed by a learned potential and then loosely by DFT, which in a few left the potential's cell as it was.", "In our tests the cohesive energies of 22 transition metals missed by 0.4 eV per atom on average, and a compound carries its elements' errors in proportion.", "In our tests the cohesive energies of Th to Cm missed by up to 1 eV per atom.", "A label such as S1 counts that element's sites, in the structure's order.", "Our list of phases has no other structure of this formula, so none was compared.", "Few compounds of Pa have been made, so a missing competing phase is likelier than usual.", "Protactinium has no stable isotope, so this crystal is radioactive.", "With spin–orbit coupling a gap in r²SCAN is usually too narrow, so it needn't be nearer the real one than the gap without."], "caution": "Some of these results are doubtful; see the notes after them.", "values": {"formation_energy_eV_per_atom": -1.583, "energy_above_hull_meV_per_atom": 0, "cohesive_energy_eV_per_atom": 5.04, "band_gap_eV": 0.66, "gap_is_direct": false, "least_direct_gap_eV": 0.67, "density_g_per_cm3": 5.15, "volume_Å3_per_atom": 22.85, "magnetic_order": "none", "formation_energy_with_spin_orbit_eV_per_atom": -1.589, "band_gap_with_spin_orbit_eV": 0.51, "least_direct_gap_with_spin_orbit_eV": 0.6, "dimensions_of_bonding": 3, "is_polar": false, "nearest_neighbours_Å": {"Ni–S": 2.25, "Pa–S": 2.66, "K–S": 3.19}, "neighbours": {"K": "8 S (2 at 3.19, 4 at 3.27 and 2 at 3.62 Å)", "Ni": "4 S (2 at 2.25 and 2 at 2.31 Å) and 4 Pa at 3.20 Å [NiS₄ tetrahedron, angles 107 to 115°]", "Pa": "6 S (2 at 2.66 and 4 at 2.69 Å) and 4 Ni at 3.20 Å [PaS₆ octahedron]", "S1": "2 Ni at 2.31 Å (115° apart), 2 Pa at 2.66 Å and 2 K at 3.19 Å", "S2": "1 Ni at 2.25 Å, 2 Pa at 2.69 Å and 3 K (2 at 3.27 and 1 at 3.62 Å)"}, "shortest_distances_of_other_pairs_Å": {"K–Ni": 3.77, "K–K": 3.89, "Ni–Ni": 3.89, "Pa–Pa": 3.89}, "lowest_mixture_of_other_formulas": [{"formula": "KPaS3", "space_group": "R-3", "share_of_atoms": 0.833, "formation_energy_eV_per_atom": -1.817, "structure_is_by_analogy": true}, {"formula": "Ni", "share_of_atoms": 0.167}], "energy_above_that_mixture_meV_per_atom": -69}, "structure": {"cell": {"a": 3.892, "b": 14.018, "c": 10.052}, "sites": [["K", "4c", 0, 0.2583, 0.25], ["Ni", "4c", 0, 0.5276, 0.25], ["Pa", "4a", 0, 0, 0], ["S", "4c", 0, 0.9385, 0.25], ["S", "8f", 0, 0.3773, 0.5693]], "relaxed_in": "r²SCAN", "before_relaxation": {"source": "a calculated one from the Alexandria database", "space_group": "Cmcm", "cell": {"a": 3.909, "b": 14.227, "c": 10.072}, "sites": [["K", "4c", 0, 0.2573, 0.25], ["Ni", "4c", 0, 0.5259, 0.25], ["Pa", "4a", 0, 0, 0], ["S", "4c", 0, 0.9377, 0.25], ["S", "8f", 0, 0.3793, 0.5689]]}}, "notes_on_the_results": {"notes": ["With a gap as narrow as this crystal's, r²SCAN can put the wrong valley lowest, as it does in Ge.", "Through its 4 S, Ni shares edges with 4 Pa, and corners with 2 Ni (Ni–S–Ni 115°). Through its 6 S, Pa shares edges with 4 Ni and 2 Pa, and corners with 2 Pa (Pa–S–Pa 142°). That count leaves out K.", "The formation energy is relative to bcc K, ferromagnetic fcc Ni, tetragonal Pa and orthorhombic S₈.", "The relaxed crystal is itself among the listed phases, one from Alexandria.", "No lower state came from starting with parallel spins.", "The band gap is indirect, from the zone-boundary point k = (0, 1, 0) to the zone-boundary point k = (0.5, 0.5, 0). The least direct gap lies at the zone-boundary point k = (0, 1, 0). Here k is in the reciprocal axes of the conventional cell.", "Spin–orbit coupling changes the gap by at most a third, and on average narrows the direct gaps by under a third of the least one, so the bands are taken not to be inverted by it.", "At its size, the gap in r²SCAN is typically 20 to 40% too narrow, by our tests, and can be under half the real one."]}, "run_times": {"relaxation_and_ground_state": ["The learned potential PET-OMat, first guess at the structure, which DFT may not use (12 atoms): 8 s on 4 vCPUs (Intel Xeon).", "r²SCAN single point, 6 runs (12 atoms): from 8 s (81 k-points, light settings) to 37 s (81 k-points, spin-polarised, light settings) on 4 vCPUs (Intel Xeon), summing to 2.1 min.", "r²SCAN relaxation (12 atoms, 80 k-points, 6 steps): 9 s on 16 vCPUs (AMD EPYC).", "r²SCAN single point with band energies (12 atoms, 96 k-points, bands at 99 k-points): 28 s on 16 vCPUs (Intel Xeon).", "r²SCAN single point with band energies (12 atoms, 96 k-points, bands at 18 k-points): 16 s on 4 vCPUs (Intel Xeon).", "r²SCAN+SOC single point with band energies, 2 runs (12 atoms, 81 k-points): 9 s (bands at 11 k-points) and 23 s (with a search for the band edges over many further k-points) on 16 vCPUs.", "Together these used 28 vCPU-minutes."]}}